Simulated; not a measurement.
{"formula": "Pb2As3O6Br", "space_group": "P2_1/m", "property": "point defect", "of": {"defect": "Br vacancy"}, "method": {"name": "r²SCAN supercell at one k-point, searched from several starting structures in PBEsol, corrected for its size, and set against HSE06's band edges", "program": "VASP 6.6.1, with our DFT code for the band edges and the permittivity, and pydefect 0.10.1 for the correction", "known_error": "Seven anion vacancies' levels were 0.6 eV from measured ones on average; formation energies were 0.5 eV off for Schottky and Frenkel pairs, nearly all in halides, and a like calculation of neutral oxygen vacancies was 0.8 eV off."}, "notes": ["Charges from +1 to −3 were calculated, in a supercell of 48 atoms whose images lie 9.9 Å apart. There, at one mean-value k-point, away from Γ, VASP relaxed eleven defect structures with PBEsol, and then, with r²SCAN, the best at each charge that the defect held. A relaxation stops, often at its first step in the second functional, once it is predicted to gain under 4 meV more in the first or 8 meV in the second, and that gain is counted. One that runs out of steps may have up to 50 meV left. The size correction (after Kumagai and Oba) uses a static permittivity of 10 to 54 by axis.", "The band edges are HSE06's, by our DFT code, 4.4 eV apart. Aligned by the mean electrostatic potential, HSE06's valence-band top lies 0.42 eV below r²SCAN's, and its conduction-band bottom 0.26 eV above r²SCAN's, whose gap is 3.69 eV with the supercell's settings. These values leave out spin–orbit coupling, which narrows the ground state's gap by 0.29 eV. Unless it is said below, a deep level stays put while those edges move, so its depth changes by that edge's shift.", "Only the nearest neighbours are listed, so longer bonds may be left out.", "The remaining notes are on the crystal's structure and ground state.", "The gap in r²SCAN is typically 20 to 30% too narrow, by our tests.", "With spin–orbit coupling a gap in r²SCAN is usually too narrow, so it needn't be nearer the real one than the gap without."], "caution": "Some of these results are doubtful; see the notes after them.", "structure": {"cell": {"a": 8.344, "b": 5.378, "c": 10.776, "beta": 107.48}, "sites": [["Pb", "2e", 0.0315, 0.25, 0.221], ["Pb", "2e", 0.157, 0.25, 0.6076], ["As", "2e", 0.6002, 0.25, 0.1845], ["As", "2e", 0.6037, 0.25, 0.8352], ["As", "2e", 0.7346, 0.25, 0.5831], ["O", "2e", 0.7655, 0.25, 0.7597], ["O", "2e", 0.7998, 0.25, 0.2977], ["O", "4f", 0.1185, 0.509, 0.4087], ["O", "4f", 0.4809, 0.0032, 0.7368], ["Br", "2e", 0.1919, 0.25, 0.9236]], "relaxed_in": "r²SCAN", "starting_structure": "a calculated one from the Materials Project"}, "values": {"stable_charges": null, "transition_levels": null, "formation_energy_with_fermi_level_at_valence_band_top_eV": null, "formation_energy_with_fermi_level_in_mid_gap_eV": null}, "ground_state": {"method": "r²SCAN", "program": "our DFT code", "energy_above_hull_meV_per_atom": 0, "magnetic_order": "none"}, "notes_on_the_results": {"notes": ["The defect's levels aren't settled, since at a charge of −3 the whole cell rearranged. Started from the same rearrangement, the perfect supercell gains nothing that matters in PBEsol, so the rearrangement is the defect's own, and reaches too far for this cell.", "The study goes on without counting those runs of the defect, so none of the numbers below is settled. As the Fermi level rises through the gap, the defect's charge goes from +1 to −1, then −3. (+1/−1) lies 3.34 eV above the valence-band top and 1.04 eV below the conduction-band bottom. It takes more than one electron at once, but there the charge 0 lies 0.09 eV higher, so near that a negative U isn't shown. (−1/−3) lies 3.57 eV above the valence-band top and 0.81 eV below the conduction-band bottom. It takes more than one electron at once (negative U), and there the charge −2 lies 0.21 eV higher. A missing state could only deepen the donor level.", "At a charge of +1, its 4 nearest Pb (at first 3.33 to 3.82 Å away) move about 0.1 Å outwards, its 7 nearest O (at first 3.46 to 3.96 Å away) move by under 0.05 Å on average, and its 6 nearest As (at first 3.58 to 3.83 Å away) move by under 0.05 Å on average. At a charge of −1, its 4 nearest Pb (at first 3.33 to 3.82 Å away) move by up to 0.1 Å outwards and 0.7 Å inwards, its 7 nearest O (at first 3.46 to 3.96 Å away) move by up to 0.2 Å outwards and 0.1 Å inwards, and its 6 nearest As (at first 3.58 to 3.83 Å away) move by under 0.05 Å on average. At a charge of −3, one O atom nearby moves 1.0 Å away from the site, and then has 1 As at 1.72 Å, while one other O atom moves 0.6 Å.", "Formation energy, not settled: 0.61 eV with the Fermi level in mid-gap (−1.57 eV at the valence-band top and −0.89 eV at the conduction-band bottom), under the conditions of growth that favour the defect most, with a chemical potential, counted from the element at 0 K, of −1.53 eV for Br, in equilibrium with elemental As, solid PbAs₂O₄ from the Materials Project and solid Pb₂As₂O₅ from the Materials Project. Under the conditions that favour it least, it costs 0.45 eV more. Where the energy is below zero, the defect would form until it had moved the Fermi level.", "At a charge of −1 the defect can capture a hole from the valence-band top, which frees 3.25 eV. Its luminescence isn't settled, since its levels aren't, so these numbers are only for information. The atoms then move, by 8.0 amu^½ Å in mass-weighted distance, and give 0.83 eV to phonons, so the emission peaks at 2.42 eV. Of that relaxation, 0.36 eV is the correction for the cell's size, mostly for the ions' polarisation beyond it. The motion and its forces are only those within the cell. By the forces that set off that motion, the phonons' mean energy is 28 meV, and so the Huang–Rhys factor is 29. That makes the band 0.36 eV wide at half its height in the cold, and 0.51 eV at 300 K. The two states' parabolas cross 1.8 eV up, which is the classical barrier to capture without light. Any error in HSE06's gap passes into these energies. This capture is at the level (0/−1), 3.25 eV above the valence-band top and 1.13 eV below the conduction-band bottom. That isn't among the levels above, since the state at a charge of 0 misses being stable by 0.09 eV where it comes nearest. In that state, with one unpaired electron and 52% of the atoms' spin on two Pb, its 4 nearest Pb (at first 3.33 to 3.82 Å away) move by up to 0.2 Å inwards, its 7 nearest O (at first 3.46 to 3.96 Å away) move by up to 0.2 Å outwards and 0.1 Å inwards, and its 6 nearest As (at first 3.58 to 3.83 Å away) move by under 0.05 Å on average.", "At a charge of −3 at least one starting structure didn't settle, or rearranged the whole cell, and is left out. At a charge of −3 the defect has more electrons than its kind usually holds. The extra electrons may be trapped on the host's atoms beside it, and no run shows whether they would be lower if trapped far away.", "These further numbers aren't settled. Another state at a charge of −3 isn't counted, since the whole cell rearranged. If it is counted, then by r²SCAN's own states, at +1, 0, −1, −2 and −3, (+1/−3) lies 1.15 eV below the conduction-band bottom."]}, "run_times": {"this_property": ["Our DFT code, r²SCAN single point (24 atoms, 24 k-points): 16 s on 4 vCPUs (Intel Xeon).", "Our DFT code, r²SCAN single point (24 atoms, 96 k-points): 12 s on 16 vCPUs (AMD EPYC).", "Our DFT code, HSE06 single point with band energies (24 atoms, 12 k-points, bands at 3 k-points): 1.9 min on 16 vCPUs (AMD EPYC).", "Our DFT code, r²SCAN single point with band energies (24 atoms, 50 k-points, bands at 4 k-points): 8 s on 16 vCPUs (AMD EPYC).", "Our DFT code, r²SCAN DFPT Γ-point phonons, permittivity and Born charges with their ground state (24 atoms, 24 k-points, further k-points of its own for the field's response): 82 s on 16 vCPUs (AMD EPYC).", "Our DFT code, r²SCAN DFPT Γ-point phonons with their ground state (24 atoms, 96 k-points): 3.1 min on 16 vCPUs (AMD EPYC).", "pydefect, finite-size charge corrections, 14 runs: 2 to 3 s each on 4 vCPUs, summing to 29 s.", "Its runs, timed or not, include those on the perfect crystal, and any on an element, but not those behind its hull of competing phases."]}}